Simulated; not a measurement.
{"formula": "In2BP3O12", "space_group": "P6_3/m", "property": "relaxed structure and ground state", "method": {"name": "PBE", "program": "dft", "in_general": "The crystal is relaxed with density functional theory in a plane-wave PAW code, using PBE, a GGA functional, with spin. DFT starts from a learned potential's guess (PET-MAD or PET-OMat) where that lies near the starting structure, and from the starting structure too where the guess goes far. A few collinear magnetic orders are tried wherever a moment survives, and the relaxation keeps the starting symmetry unless such an order lowers it. All this is at 0 K, for perfectly ordered crystals, without zero-point energy, spin–orbit coupling, a Hubbard U or long-range dispersion forces."}, "values": {"volume_Å3_per_atom": 13.17, "density_g_per_cm3": 3.68, "formation_energy_eV_per_atom": -2.086, "band_gap_eV": 3.87, "least_direct_gap_eV": 3.87, "magnetic_order": "none"}, "structure": {"cell": {"a": 8.322, "c": 7.906}, "sites": [["In", "4f", "1/3", "2/3", 0.0436], ["B", "2a", 0, 0, 0.25], ["P", "6h", 0.3507, 0.0417, 0.25], ["O", "6h", 0.0578, 0.1858, 0.25], ["O", "6h", 0.1264, 0.5116, 0.25], ["O", "12i", 0.1524, 0.7324, 0.5868]], "relaxed_in": "PBE", "starting_structure": "a measured one from the Crystallography Open Database", "before_relaxation": {"space_group": "P6_3/m", "cell": {"a": 8.17, "c": 7.737}, "sites": [["In", "4f", "1/3", "2/3", 0.0442], ["B", "2a", 0, 0, 0.25], ["P", "6h", 0.3506, 0.0417, 0.25], ["O", "6h", 0.0611, 0.188, 0.25], ["O", "6h", 0.1251, 0.5137, 0.25], ["O", "12i", 0.1539, 0.7338, 0.5866]]}}, "measured": ["Measured at an unlisted temperature: a = 8.170 Å and c = 7.737 Å (Zhang et al., Journal of Solid State Chemistry, 2010; COD 1563587). The relaxed volume is 6.0% larger. In the measured cell, the relaxed fractional coordinates put every atom within 0.03 Å of its measured place."], "notes_on_the_results": {"notes": ["Relaxed In₂BP₃O₁₂: space group P6_3/m, 36 atoms in the primitive cell, 13.17 Å³ per atom, 3.68 g/cm³", "Neighbours: In has 6 O (3 at 2.11 and 3 at 2.25 Å) [InO₆ octahedron, angles 73 to 98°]. B has 3 O at 1.37 Å. P has 4 O (2 at 1.52, 1 at 1.56 and 1 at 1.61 Å). O1 has 1 B at 1.37 Å and 1 P at 1.61 Å (B–O–P 136°). O2 has 1 P at 1.56 Å and 2 In at 2.25 Å. O3 has 1 P at 1.52 Å and 1 In at 2.11 Å (P–O–In 142°). The shortest In–In distance is 3.26 Å.", "Formation energy: −2.086 eV per atom, from tetragonal In (space group I4/mmm), α-rhombohedral B (space group R-3m), black P (space group Cmce; measured enthalpies usually start from red P or else from white P, which lies higher) and O₂ molecules.", "Magnetism: no moments survive from a start with parallel spins.", "Band gap (PBE): 3.87 eV, direct, at Γ."]}, "run_times": {"this_calculation": ["The learned potential PET-MAD, first guess at the structure, which DFT may not use (36 atoms): 11 s on 4 vCPUs (AMD EPYC).", "PBE single point (36 atoms, 3×3×3 k-mesh, spin-polarised): 12 s on 4 vCPUs (AMD EPYC).", "PBE single point (36 atoms, 5×5×5 k-mesh): 8 s on 16 vCPUs (AMD EPYC).", "PBE relaxation (36 atoms, 3×3×3 k-mesh, 8 steps): 7 s on 16 vCPUs (AMD EPYC).", "PBE single point with band energies (36 atoms, 3×3×3 k-mesh, bands at 48 k-points): 9 s on 16 vCPUs (AMD EPYC).", "PBE single point with band energies (36 atoms, 3×3×3 k-mesh, bands at 3 k-points): 6 s on 4 vCPUs (AMD EPYC).", "Together these used 8.3 vCPU-minutes."]}}